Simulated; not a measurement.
{"formula": "Ag2ScGaS4", "space_group": "I-4", "property": "band gap", "method": {"name": "HSE06, without phonons or spin–orbit coupling, but for the values that name the coupling", "program": "dft", "known_error": "In our tests on 80 compounds of Cu or Ag, HSE06 missed the measured gap by 0.35 eV on average, and was usually too narrow."}, "notes": ["HSE06's band edges were sought on its k-mesh, at points where the ground state's bands lie at or near their edges, and where its own levels pointed to a narrower gap. So a place that symmetry doesn't fix is usually taken from those bands, and is only rough.", "Coordinates of k are in the reciprocal axes of the conventional cell."], "structure": {"cell": {"a": 5.739, "c": 11.105}, "sites": [["Ag", "2a", 0, 0, 0], ["Ag", "2c", 0, 0.5, 0.25], ["Sc", "2b", 0, 0, 0.5], ["Ga", "2d", 0, 0.5, 0.75], ["S", "8g", 0.2213, 0.2641, 0.6306]], "relaxed_in": "r²SCAN", "starting_structure": "a calculated one from the Alexandria database"}, "values": {"band_gap_eV": 2.97, "gap_type": "indirect", "valence_top_at": "near k = (0.36, 0.03, 0)", "conduction_bottom_at": "zone-boundary point k = (0, 0, 1)", "least_direct_gap_eV": 3.11, "least_direct_gap_at": "Γ", "band_gap_with_spin_orbit_eV": 2.96}, "ground_state": {"method": "r²SCAN", "program": "dft", "energy_above_hull_meV_per_atom": 74, "band_gap_eV": 2.1, "magnetic_order": "none"}, "notes_on_the_results": {"notes": ["The gap with spin–orbit coupling is HSE06's, less the 0.01 eV that the coupling takes from the gap in r²SCAN on this structure."]}, "run_times": {"this_property": ["HSE06 single point with band energies (8 atoms, 4×4×4 k-mesh, bands at 3 k-points): 17 s on 16 vCPUs (AMD EPYC).", "r²SCAN+SOC single point with band energies (8 atoms, 4×4×4 k-mesh, with a search for the band edges over many further k-points): 14 s on 16 vCPUs (AMD EPYC).", "Together these used 8.3 vCPU-minutes.", "Of these, the runs added for a study of the band edges with spin–orbit coupling (methods run: r²SCAN+SOC) used 3.7 vCPU-minutes.", "A calculation may also rest on runs that weren't added for it."]}}